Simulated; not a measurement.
{"formula": "NH4NaSO4·2H2O", "space_group": "P2_12_12_1", "property": "spin–orbit splittings at the band edges", "method": {"name": "r²SCAN with spin–orbit coupling", "program": "dft", "known_error": "In our tests on 11 semiconductors with no atom heavier than tellurium, r²SCAN's split-off energies were typically 5% under the measured ones (in Carrier and Wei, arXiv:cond-mat/0403409), while its gaps are usually too narrow, and its spin splittings have had only one test against measurement (Sakano et al., arXiv:1205.3005)."}, "notes": ["The bands, and so the gap, were made self-consistent with spin–orbit coupling, with no atom moved.", "Coordinates of k are in the reciprocal axes of the conventional cell.", "The remaining notes are on the crystal's structure and ground state.", "The gap in r²SCAN+rVV10 is typically 20 to 30% too narrow, by our tests."], "values": {"r²SCAN_gap_without_the_coupling_eV": 5.81, "r²SCAN_gap_with_the_coupling_eV": 5.81, "valence_top_at": "near k = (0.29, 0, 0)", "conduction_bottom_at": "Γ", "valence_spin_splitting_meV": 2, "conduction_spin_splitting_meV": 0, "conduction_spin_splitting_coefficient_α_eV_Å": "under 0.05"}, "structure": {"cell": {"a": 6.193, "b": 8.011, "c": 12.637}, "sites": [["Na", "4a", 0.0813, 0.2315, 0.4873], ["N", "4a", 0.1362, 0.1451, 0.1568], ["H", "4a", -0.0011, 0.7203, 0.3418], ["H", "4a", 0.1267, 0.6001, 0.824], ["H", "4a", 0.1385, 0.077, 0.0876], ["H", "4a", 0.1407, 0.0665, 0.2215], ["H", "4a", 0.1601, 0.4724, 0.9133], ["H", "4a", 0.2066, 0.7675, 0.1981], ["H", "4a", 0.2324, 0.4066, 0.6527], ["H", "4a", 0.2339, 0.7746, 0.6578], ["S", "4a", 0.1235, 0.1071, 0.884], ["O", "4a", 0.0731, 0.5828, 0.6828], ["O", "4a", 0.1088, 0.2668, 0.9403], ["O", "4a", 0.1406, 0.9677, 0.9607], ["O", "4a", 0.1718, 0.592, 0.8977], ["O", "4a", 0.1833, 0.8939, 0.3133], ["O", "4a", 0.1955, 0.6985, 0.1347]], "relaxed_in": "r²SCAN+rVV10", "starting_structure": "a calculated one from the Materials Project"}, "ground_state": {"method": "r²SCAN+rVV10", "program": "dft", "energy_above_hull_meV_per_atom": 1, "magnetic_order": "none"}, "notes_on_the_results": {"notes": ["Without the coupling, neither edge is a threefold level that lies clear of the other bands, so no split-off energy is given.", "Spins at the valence edge: the band's two branches lie 1.9 meV apart. The edge is a valley away from the k-points at which time reversal makes them meet, so it has no linear coefficient.", "Spins at the conduction edge: the band's two branches lie within 1 meV of each other. Near Γ they have no splitting that is linear in k, or one with a coefficient under 0.05 eV Å."]}, "run_times": {"this_property": ["r²SCAN single point, 2 runs (68 atoms): 16 s (18 k-points) and 27 s (72 k-points) on 16 vCPUs (AMD EPYC).", "r²SCAN single point with band energies, 2 runs (68 atoms, 18 k-points): 22 s (bands at 11 k-points) and 46 s (bands at 43 k-points) on 16 vCPUs (AMD EPYC).", "r²SCAN+SOC single point with band energies (68 atoms, 18 k-points, with a search for the band edges over many further k-points): 3.8 min on 16 vCPUs (AMD EPYC).", "Together these used 91 vCPU-minutes."]}}